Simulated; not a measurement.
{"formula": "Ti3VN4", "space_group": "Cmmm", "property": "electric field gradients and quadrupole couplings", "method": {"name": "r²SCAN", "program": "dft", "known_error": "In our tests on 74 crystals, none a known magnet or with a U, 83 quadrupole couplings lay typically 10% from the measured ones, but small ones can be far off, and in four salts with nearly degenerate d orbitals Fe's Mössbauer splittings were mostly 1.6 to 3 times too large."}, "notes": ["The gradients are for atoms at rest. Vzz is the tensor's principal value of largest size. A coupling is the size of eQVzz/h, for the isotope's tabulated quadrupole moment Q (Stone, IAEA, INDC(NDS)-0833, 2021). A site's number counts its element's sites in the structure's order.", "The gradients are those of the magnetic state, whose order, uneven filling of the orbitals or slight distortion can give a site a gradient or an asymmetry that the structure's symmetry forbids. Where it makes a site's atoms differ, the largest is given. An NQR line leaves out the hyperfine field of that order, which would split it.", "The remaining notes are on the crystal's structure and ground state.", "r²SCAN can give a metal moments that are too large, or that the real one lacks, and can choose the wrong order."], "caution": "Some of these results are doubtful; see the notes after them.", "structure": {"cell": {"a": 5.97, "b": 8.435, "c": 2.982}, "sites": [["Ti", "2a", 0, 0, 0], ["Ti", "4f", 0.25, 0.25, 0.5], ["V", "2b", 0.5, 0, 0], ["N", "4h", 0.2469, 0, 0.5], ["N", "4i", 0, 0.2493, 0]], "relaxed_in": "r²SCAN", "starting_structure": "a calculated one from the Alexandria database"}, "values": {"sites": {"Ti1": {"Vzz_1e21_V_per_m2": -0.56, "asymmetry": 0.14, "isotope": "49Ti", "quadrupole_coupling_size_MHz": 3.34, "highest_NQR_line_MHz": 0.714}, "Ti2": {"Vzz_1e21_V_per_m2": 0.33, "asymmetry": 0.33, "isotope": "49Ti", "quadrupole_coupling_size_MHz": 1.94, "highest_NQR_line_MHz": 0.412}, "V": {"Vzz_1e21_V_per_m2": 0.23, "asymmetry": 0.79, "Vzz_axis": "along c", "isotope": "51V", "quadrupole_coupling_size_MHz": 0.291, "highest_NQR_line_MHz": 0.058}, "N1": {"Vzz_1e21_V_per_m2": -0.53, "asymmetry": 0.22, "isotope": "14N", "quadrupole_coupling_size_MHz": 0.261, "highest_NQR_line_MHz": 0.21}, "N2": {"Vzz_1e21_V_per_m2": 0.51, "asymmetry": 0.27, "isotope": "14N", "quadrupole_coupling_size_MHz": 0.251, "highest_NQR_line_MHz": 0.205}}}, "ground_state": {"method": "r²SCAN", "program": "dft", "energy_above_hull_meV_per_atom": 10, "magnetic_order": "antiferromagnetic"}, "notes_on_the_results": {"notes": ["At V, a coarser mesh of k-points changes the gradient by 21%.", "By Löwdin's projections, V's d orbitals hold 3.70 electrons, and dxy + dx²−y² − (dxz + dyz)/2 − dz² is +0.01, with z along the axis of Vzz. These counts move charge from anions to cations, so they compare only between sites with like neighbours, and to about 0.03 electron. A positive imbalance makes Vzz more positive, but uneven p orbitals, which aren't counted, often outweigh it.", "At Ti1, Ti2, N1 and N2, a coarser mesh of k-points may change the gradient by up to a quarter, or by 0.04 × 10²¹ V/m² where it is small."]}, "run_times": {"this_property": ["r²SCAN single point with electric field gradients, 2 runs (16 atoms, spin-polarised): 26 s (576 k-points) and 30 s (1,296 k-points) on 16 vCPUs (AMD EPYC).", "r²SCAN single point (16 atoms, 576 k-points, spin-polarised): 38 s on 16 vCPUs (AMD EPYC).", "Together these used 25 vCPU-minutes."]}}